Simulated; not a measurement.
{"material": "amorphous La₂O₃ on 4H-SiC", "family": "amorphous insulators on GaN and silicon carbide", "design": {"channel": "4H-SiC", "host": "La", "guest": null, "share": 0.2, "nitrogen": 0}, "what": "one periodic stack of amorphous La₂O₃ and 4H-SiC(0001), with two interfaces", "formula": "La34C120H24O63Si120", "method": "Quenched from the melt with the learned potential PET-MAD, and partly relaxed in r²SCAN with the channel's inner planes held. The barriers use this stack's line-up, HSE06 edges for the channel, and dielectric-dependent PBE0 edges for the vibrating glass. The channel is two mirrored halves, whose backs are capped with hydrogen and face each other across a gap.", "check_against_measurements": {"summary": "Barriers for holes were compared with 18 photoemission values from three groups, mostly of simple oxides on GaN. A change of insulator within one group's values was 0.63 eV off, against 1.03 eV for predicting no change, but among the metal oxides alone it was hardly better than predicting no change. Barriers for electrons failed the same check (1.6 eV off, no better than no change), and oxynitrides, the interface's own dipole and the other properties are unchecked.", "properties": {"barrier for holes": {"bar": "missed, with an error in a change of 0.63 eV, where 0.5 was allowed and predicting no change gives 1.03", "least_change_taken_as_resolved": "0.65 eV"}}, "failed": {"barrier for electrons": "an error in a change of 1.63 eV, against a bar of 0.50 and 1.60 for predicting no change"}}, "caveats": ["The hybrid's gaps of these glasses can miss those of real films by about 2 eV either way. Silica's is 9.9 eV against a measured 8.9 (Afanas'ev and Stesmans, 2000), and MgO's barriers on GaN are 2.3 eV for holes and 0.1 for electrons, against a measured 1.2 and 2.8 (Supardan and colleagues, 2019)."], "caution": "Some of these results are doubtful; see the notes after them.", "quench_ps": 13.8, "barriers_ev": {"electrons": 0.048, "holes": 1.88}, "r2scan_gap_at_one_k_point_ev": 1.883, "largest_force_left_ev_angstrom": 0.21, "structure_from_learned_potential": {"lattice_angstrom": [[9.228, 5.328, 0.0], [-9.228, 5.328, 0.0], [0.0, 0.0, 46.197]], "sites_fractional": [["Si", 0.0075, 0.5063, 0.5945], ["Si", 0.1795, 0.84, 0.5933], ["Si", 0.0019, 0.0001, 0.5951], ["Si", 0.1693, 0.3378, 0.5928], ["Si", 0.3398, 0.6701, 0.5919], ["Si", 0.3351, 0.1687, 0.5926], ["Si", 0.497, 0.4964, 0.5923], ["Si", 0.6647, 0.8225, 0.5933], ["Si", 0.513, 0.9978, 0.592], ["Si", 0.6638, 0.3316, 0.5946], ["Si", 0.8378, 0.667, 0.5943], ["Si", 0.84, 0.1775, 0.5932], ["C", 0.171, 0.6701, 0.5796], ["C", 0.344, 0.0046, 0.5797], ["C", 0.1664, 0.1668, 0.5802], ["C", 0.3345, 0.501, 0.5785], ["C", 0.506, 0.8317, 0.5781], ["C", 0.5012, 0.3327, 0.5792], ["C", 0.6697, 0.6621, 0.5794], ["C", 0.8333, 0.0005, 0.582], ["C", 0.6717, 0.1709, 0.5795], ["C", 0.8353, 0.4988, 0.5814], ["C", 0.0055, 0.8354, 0.581], ["C", 0.0048, 0.3395, 0.5794], ["Si", 0.1668, 0.6669, 0.5388], ["Si", 0.3352, 0.0008, 0.5387], ["Si", 0.1662, 0.1664, 0.539], ["Si", 0.3333, 0.5, 0.5383], ["Si", 0.5011, 0.8329, 0.538], ["Si", 0.5004, 0.3331, 0.5386], ["Si", 0.6672, 0.6658, 0.5387], ["Si", 0.8332, 0.0, 0.5396], ["Si", 0.6675, 0.1678, 0.5387], ["Si", 0.8334, 0.4996, 0.5395], ["Si", 0.0008, 0.8338, 0.5394], ["Si", 0.0007, 0.3348, 0.5387], ["C", 0.1667, 0.5, 0.5252], ["C", 0.3333, 0.8333, 0.5252], ["C", 0.1667, 1.0, 0.5252], ["C", 0.3333, 0.3333, 0.5252], ["C", 0.5, 0.6667, 0.5252], ["C", 0.5, 0.1667, 0.5252], ["C", 0.6667, 0.5, 0.5252], ["C", 0.8333, 0.8333, 0.5252], ["C", 0.6667, 1.0, 0.5252], ["C", 0.8333, 0.3333, 0.5252], ["C", 0.0, 0.6667, 0.5252], ["C", 0.0, 0.1667, 0.5252], ["Si", 0.1667, 0.5, 0.4842], ["Si", 0.3333, 0.8333, 0.4842], ["Si", 0.1667, 1.0, 0.4842], ["Si", 0.3333, 0.3333, 0.4842], ["Si", 0.5, 0.6667, 0.4842], ["Si", 0.5, 0.1667, 0.4842], ["Si", 0.6667, 0.5, 0.4842], ["Si", 0.8333, 0.8333, 0.4842], ["Si", 0.6667, 1.0, 0.4842], ["Si", 0.8333, 0.3333, 0.4842], ["Si", 0.0, 0.6667, 0.4842], ["Si", 0.0, 0.1667, 0.4842], ["C", 0.1667, 0.6667, 0.4705], ["C", 0.3333, 0.0, 0.4705], ["C", 0.1667, 0.1667, 0.4705], ["C", 0.3333, 0.5, 0.4705], ["C", 0.5, 0.8333, 0.4705], ["C", 0.5, 0.3333, 0.4705], ["C", 0.6667, 0.6667, 0.4705], ["C", 0.8333, 0.0, 0.4705], ["C", 0.6667, 0.1667, 0.4705], ["C", 0.8333, 0.5, 0.4705], ["C", 0.0, 0.8333, 0.4705], ["C", 0.0, 0.3333, 0.4705], ["Si", 0.1667, 0.6667, 0.4297], ["Si", 0.3333, 0.0, 0.4297], ["Si", 0.1667, 0.1667, 0.4297], ["Si", 0.3333, 0.5, 0.4297], ["Si", 0.5, 0.8333, 0.4297], ["Si", 0.5, 0.3333, 0.4297], ["Si", 0.6667, 0.6667, 0.4297], ["Si", 0.8333, 0.0, 0.4297], ["Si", 0.6667, 0.1667, 0.4297], ["Si", 0.8333, 0.5, 0.4297], ["Si", 0.0, 0.8333, 0.4297], ["Si", 0.0, 0.3333, 0.4297], ["C", 1.0, 0.5, 0.4162], ["C", 0.1667, 0.8333, 0.4162], ["C", 0.0, 0.0, 0.4162], ["C", 0.1667, 0.3333, 0.4162], ["C", 0.3333, 0.6667, 0.4162], ["C", 0.3333, 0.1667, 0.4162], ["C", 0.5, 0.5, 0.4162], ["C", 0.6667, 0.8333, 0.4162], ["C", 0.5, 1.0, 0.4162], ["C", 0.6667, 0.3333, 0.4162], ["C", 0.8333, 0.6667, 0.4162], ["C", 0.8333, 0.1667, 0.4162], ["Si", 1.0, 0.5, 0.3752], ["Si", 0.1667, 0.8333, 0.3752], ["Si", 0.0, 0.0, 0.3752], ["Si", 0.1667, 0.3333, 0.3752], ["Si", 0.3333, 0.6667, 0.3752], ["Si", 0.3333, 0.1667, 0.3752], ["Si", 0.5, 0.5, 0.3752], ["Si", 0.6667, 0.8333, 0.3752], ["Si", 0.5, 1.0, 0.3752], ["Si", 0.6667, 0.3333, 0.3752], ["Si", 0.8333, 0.6667, 0.3752], ["Si", 0.8333, 0.1667, 0.3752], ["C", 0.1667, 0.6667, 0.3615], ["C", 0.3333, 0.0, 0.3615], ["C", 0.1667, 0.1667, 0.3615], ["C", 0.3333, 0.5, 0.3615], ["C", 0.5, 0.8333, 0.3615], ["C", 0.5, 0.3333, 0.3615], ["C", 0.6667, 0.6667, 0.3615], ["C", 0.8333, 0.0, 0.3615], ["C", 0.6667, 0.1667, 0.3615], ["C", 0.8333, 0.5, 0.3615], ["C", 0.0, 0.8333, 0.3615], ["C", 0.0, 0.3333, 0.3615], ["H", 0.1667, 0.6667, 0.3384], ["H", 0.3333, 0.0, 0.3384], ["H", 0.1667, 0.1667, 0.3384], ["H", 0.3333, 0.5, 0.3384], ["H", 0.5, 0.8333, 0.3384], ["H", 0.5, 0.3333, 0.3384], ["H", 0.6667, 0.6667, 0.3384], ["H", 0.8333, 0.0, 0.3384], ["H", 0.6667, 0.1667, 0.3384], ["H", 0.8333, 0.5, 0.3384], ["H", 0.0, 0.8333, 0.3384], ["H", 0.0, 0.3333, 0.3384], ["Si", 0.9976, 0.5008, 0.999], ["Si", 0.1663, 0.8363, 0.0002], ["Si", 0.9993, 0.0001, 0.0053], ["Si", 0.157, 0.3275, 1.0], ["Si", 0.3315, 0.6666, 0.9975], ["Si", 0.329, 0.1665, 0.9992], ["Si", 0.4975, 0.4974, 0.9998], ["Si", 0.6698, 0.8297, 0.9993], ["Si", 0.498, 0.0015, 0.9982], ["Si", 0.6651, 0.3331, 0.9988], ["Si", 0.8358, 0.6696, 0.0005], ["Si", 0.8281, 0.1607, 0.0002], ["C", 0.1663, 0.6675, 0.0127], ["C", 0.3329, 0.0016, 0.0133], ["C", 0.1662, 0.168, 0.0148], ["C", 0.3288, 0.4982, 0.0124], ["C", 0.5003, 0.8331, 0.0117], ["C", 0.4977, 0.3313, 0.0132], ["C", 0.6654, 0.6636, 0.0139], ["C", 0.8308, 0.9975, 0.0148], ["C", 0.6638, 0.1659, 0.0132], ["C", 0.8318, 0.5001, 0.0132], ["C", 0.0005, 0.8333, 0.0152], ["C", 0.9942, 0.3319, 0.0135], ["Si", 0.1669, 0.6667, 0.0539], ["Si", 0.3338, 0.0005, 0.0542], ["Si", 0.167, 0.1671, 0.0552], ["Si", 0.3325, 0.5001, 0.0538], ["Si", 0.4998, 0.8332, 0.0535], ["Si", 0.4998, 0.3328, 0.0541], ["Si", 0.6662, 0.6658, 0.0544], ["Si", 0.8327, 0.9995, 0.0552], ["Si", 0.6658, 0.1666, 0.0541], ["Si", 0.8329, 0.4996, 0.0541], ["Si", 0.0002, 0.8332, 0.0554], ["Si", 0.9989, 0.3335, 0.0543], ["C", 0.1667, 0.5, 0.068], ["C", 0.3333, 0.8333, 0.068], ["C", 0.1667, 1.0, 0.068], ["C", 0.3333, 0.3333, 0.068], ["C", 0.5, 0.6667, 0.068], ["C", 0.5, 0.1667, 0.068], ["C", 0.6667, 0.5, 0.068], ["C", 0.8333, 0.8333, 0.068], ["C", 0.6667, 1.0, 0.068], ["C", 0.8333, 0.3333, 0.068], ["C", 0.0, 0.6667, 0.068], ["C", 0.0, 0.1667, 0.068], ["Si", 0.1667, 0.5, 0.109], ["Si", 0.3333, 0.8333, 0.109], ["Si", 0.1667, 1.0, 0.109], ["Si", 0.3333, 0.3333, 0.109], ["Si", 0.5, 0.6667, 0.109], ["Si", 0.5, 0.1667, 0.109], ["Si", 0.6667, 0.5, 0.109], ["Si", 0.8333, 0.8333, 0.109], ["Si", 0.6667, 1.0, 0.109], ["Si", 0.8333, 0.3333, 0.109], ["Si", 0.0, 0.6667, 0.109], ["Si", 0.0, 0.1667, 0.109], ["C", 0.1667, 0.6667, 0.1227], ["C", 0.3333, 0.0, 0.1227], ["C", 0.1667, 0.1667, 0.1227], ["C", 0.3333, 0.5, 0.1227], ["C", 0.5, 0.8333, 0.1227], ["C", 0.5, 0.3333, 0.1227], ["C", 0.6667, 0.6667, 0.1227], ["C", 0.8333, 0.0, 0.1227], ["C", 0.6667, 0.1667, 0.1227], ["C", 0.8333, 0.5, 0.1227], ["C", 0.0, 0.8333, 0.1227], ["C", 0.0, 0.3333, 0.1227], ["Si", 0.1667, 0.6667, 0.1635], ["Si", 0.3333, 0.0, 0.1635], ["Si", 0.1667, 0.1667, 0.1635], ["Si", 0.3333, 0.5, 0.1635], ["Si", 0.5, 0.8333, 0.1635], ["Si", 0.5, 0.3333, 0.1635], ["Si", 0.6667, 0.6667, 0.1635], ["Si", 0.8333, 0.0, 0.1635], ["Si", 0.6667, 0.1667, 0.1635], ["Si", 0.8333, 0.5, 0.1635], ["Si", 0.0, 0.8333, 0.1635], ["Si", 0.0, 0.3333, 0.1635], ["C", 1.0, 0.5, 0.177], ["C", 0.1667, 0.8333, 0.177], ["C", 0.0, 0.0, 0.177], ["C", 0.1667, 0.3333, 0.177], ["C", 0.3333, 0.6667, 0.177], ["C", 0.3333, 0.1667, 0.177], ["C", 0.5, 0.5, 0.177], ["C", 0.6667, 0.8333, 0.177], ["C", 0.5, 1.0, 0.177], ["C", 0.6667, 0.3333, 0.177], ["C", 0.8333, 0.6667, 0.177], ["C", 0.8333, 0.1667, 0.177], ["Si", 1.0, 0.5, 0.218], ["Si", 0.1667, 0.8333, 0.218], ["Si", 0.0, 0.0, 0.218], ["Si", 0.1667, 0.3333, 0.218], ["Si", 0.3333, 0.6667, 0.218], ["Si", 0.3333, 0.1667, 0.218], ["Si", 0.5, 0.5, 0.218], ["Si", 0.6667, 0.8333, 0.218], ["Si", 0.5, 1.0, 0.218], ["Si", 0.6667, 0.3333, 0.218], ["Si", 0.8333, 0.6667, 0.218], ["Si", 0.8333, 0.1667, 0.218], ["C", 0.1667, 0.6667, 0.2317], ["C", 0.3333, 0.0, 0.2317], ["C", 0.1667, 0.1667, 0.2317], ["C", 0.3333, 0.5, 0.2317], ["C", 0.5, 0.8333, 0.2317], ["C", 0.5, 0.3333, 0.2317], ["C", 0.6667, 0.6667, 0.2317], ["C", 0.8333, 0.0, 0.2317], ["C", 0.6667, 0.1667, 0.2317], ["C", 0.8333, 0.5, 0.2317], ["C", 0.0, 0.8333, 0.2317], ["C", 0.0, 0.3333, 0.2317], ["H", 0.1667, 0.6667, 0.2548], ["H", 0.3333, 0.0, 0.2548], ["H", 0.1667, 0.1667, 0.2548], ["H", 0.3333, 0.5, 0.2548], ["H", 0.5, 0.8333, 0.2548], ["H", 0.5, 0.3333, 0.2548], ["H", 0.6667, 0.6667, 0.2548], ["H", 0.8333, 0.0, 0.2548], ["H", 0.6667, 0.1667, 0.2548], ["H", 0.8333, 0.5, 0.2548], ["H", 0.0, 0.8333, 0.2548], ["H", 0.0, 0.3333, 0.2548], ["La", 0.8176, 0.0175, 0.8669], ["La", 0.8837, 0.7046, 0.8565], ["O", 0.1052, 0.6473, 0.7803], ["O", 0.4689, 0.3251, 0.748], ["O", 0.691, 0.7753, 0.8485], ["O", 0.318, 0.0872, 0.787], ["O", 0.6478, 0.3199, 0.6307], ["La", 0.0898, 0.434, 0.8596], ["O", 0.8568, 0.6917, 0.9658], ["O", 0.8581, 0.2677, 0.77], ["O", 0.2153, 0.9879, 0.9107], ["O", 0.4925, 0.0056, 0.9627], ["O", 0.333, 0.668, 0.739], ["O", 0.0117, 0.4023, 0.6988], ["O", 0.9628, 0.0053, 0.766], ["O", 0.3302, 0.1703, 0.6282], ["O", 0.9276, 0.5097, 0.8447], ["O", 0.6199, 0.7219, 0.7014], ["La", 0.2828, 0.0899, 0.735], ["La", 0.0406, 0.201, 0.7996], ["O", 0.3468, 0.7892, 0.9012], ["La", 0.8678, 0.4721, 0.7961], ["La", 0.5775, 0.0823, 0.7788], ["O", 0.9958, 0.5026, 0.9636], ["O", 0.6962, 0.3622, 0.9065], ["La", 0.2306, 0.5473, 0.6617], ["O", 0.3298, 0.6676, 0.9617], ["La", 0.4766, 0.5454, 0.864], ["O", 0.2338, 0.3797, 0.7715], ["O", 0.0047, 0.0794, 0.897], ["O", 0.6978, 0.1222, 0.688], ["O", 0.8931, 0.2247, 0.8383], ["O", 0.2493, 0.0458, 0.6841], ["La", 0.4439, 0.3427, 0.7984], ["La", 0.0957, 0.6351, 0.7276], ["O", 0.2344, 0.7502, 0.6874], ["O", 0.682, 0.0763, 0.8981], ["O", 0.8158, 0.1369, 0.9656], ["La", 0.5546, 0.8627, 0.9312], ["La", 0.4198, 0.4985, 0.7328], ["O", 0.3114, 0.1648, 0.9642], ["O", 0.9981, 0.9991, 0.6312], ["La", 0.7758, 0.999, 0.6544], ["O", 0.0194, 0.5178, 0.6306], ["La", 0.5003, 0.866, 0.7121], ["La", 0.6931, 0.5584, 0.9314], ["La", 0.3672, 0.8732, 0.8555], ["O", 0.3022, 0.6216, 0.8424], ["La", 0.8867, 0.1819, 0.7269], ["La", 0.637, 0.5897, 0.6607], ["La", 0.2087, 0.1126, 0.8672], ["O", 0.8488, 0.6892, 0.7988], ["La", 0.8526, 0.8362, 0.7283], ["O", 0.4421, 0.0129, 0.7367], ["La", 0.093, 0.8766, 0.7945], ["O", 0.5425, 0.6458, 0.909], ["O", 0.1588, 0.8465, 0.9653], ["O", 0.6397, 0.4846, 0.8496], ["O", 0.6588, 0.7945, 0.6288], ["O", 0.3637, 0.3278, 0.898], ["La", 0.854, 0.2998, 0.9322], ["O", 0.2076, 0.8589, 0.6283], ["La", 0.4472, 0.154, 0.9271], ["O", 0.0704, 0.8388, 0.7367], ["O", 0.4804, 0.4828, 0.6271], ["O", 0.3317, 0.4126, 0.6872], ["La", 0.1752, 0.1957, 0.6627], ["O", 0.1665, 0.3458, 0.6281], ["O", 0.9223, 0.7283, 0.9064], ["O", 0.5129, 0.8835, 0.8078], ["O", 0.5419, 0.9918, 0.6269], ["O", 0.6661, 0.3349, 0.9633], ["O", 0.2469, 0.3163, 0.8349], ["O", 0.8421, 0.6677, 0.6301], ["O", 0.3531, 0.6807, 0.6265], ["O", 0.4964, 0.4939, 0.9646], ["La", 0.318, 0.6335, 0.7912], ["La", 0.0269, 0.9552, 0.938], ["O", 0.6861, 0.9538, 0.7466], ["O", 0.527, 0.6044, 0.7836], ["O", 0.148, 0.8525, 0.8436], ["La", 0.0514, 0.805, 0.6638], ["La", 0.4451, 0.0824, 0.6558], ["La", 0.7167, 0.819, 0.7992], ["O", 0.6897, 0.8279, 0.9647], ["O", 0.6317, 0.2858, 0.806], ["O", 0.981, 0.991, 0.8292], ["O", 0.1353, 0.3033, 0.9653], ["La", 0.6732, 0.2872, 0.8597], ["O", 0.8617, 0.6009, 0.6897], ["O", 0.0888, 0.4573, 0.9075], ["O", 0.436, 0.1157, 0.8652], ["La", 0.1371, 0.6996, 0.9276], ["La", 0.2997, 0.4449, 0.9329], ["La", 0.839, 0.3822, 0.6641], ["O", 0.8499, 0.2013, 0.6287], ["O", 0.9428, 0.0252, 0.6954]]}, "structure_after_r2scan": {"lattice_angstrom": [[9.228, 5.328, 0.0], [-9.228, 5.328, 0.0], [0.0, 0.0, 46.197]], "sites_fractional": [["Si", 0.0068, 0.506, 0.5936], ["Si", 0.1772, 0.8387, 0.5932], ["Si", 0.0008, 0.0004, 0.5951], ["Si", 0.1688, 0.3385, 0.5926], ["Si", 0.3392, 0.6699, 0.5919], ["Si", 0.334, 0.1687, 0.5922], ["Si", 0.4961, 0.4959, 0.5921], ["Si", 0.6648, 0.8241, 0.593], ["Si", 0.5124, 0.9972, 0.5915], ["Si", 0.6612, 0.3301, 0.5934], ["Si", 0.8366, 0.6655, 0.5943], ["Si", 0.8392, 0.1794, 0.5925], ["C", 0.1709, 0.6704, 0.5794], ["C", 0.3426, 0.0038, 0.5798], ["C", 0.1655, 0.1671, 0.5802], ["C", 0.3343, 0.5013, 0.5785], ["C", 0.5051, 0.8311, 0.5779], ["C", 0.4994, 0.3325, 0.5787], ["C", 0.6692, 0.6626, 0.5795], ["C", 0.8332, 0.0019, 0.5819], ["C", 0.6703, 0.17, 0.5788], ["C", 0.8341, 0.4981, 0.581], ["C", 0.004, 0.835, 0.5811], ["C", 0.0047, 0.3397, 0.5789], ["Si", 0.167, 0.667, 0.5388], ["Si", 0.3353, 0.0007, 0.5388], ["Si", 0.166, 0.1665, 0.539], ["Si", 0.3332, 0.5, 0.5383], ["Si", 0.5009, 0.8326, 0.538], ["Si", 0.5, 0.3331, 0.5384], ["Si", 0.667, 0.6657, 0.5388], ["Si", 0.8331, 0.0002, 0.5395], ["Si", 0.6672, 0.1676, 0.5384], ["Si", 0.8332, 0.4994, 0.5393], ["Si", 0.0006, 0.8336, 0.5395], ["Si", 0.0008, 0.3348, 0.5385], ["C", 0.1667, 0.5, 0.5252], ["C", 0.3333, 0.8333, 0.5252], ["C", 0.1667, 1.0, 0.5252], ["C", 0.3333, 0.3333, 0.5252], ["C", 0.5, 0.6667, 0.5252], ["C", 0.5, 0.1667, 0.5252], ["C", 0.6667, 0.5, 0.5252], ["C", 0.8333, 0.8333, 0.5252], ["C", 0.6667, 1.0, 0.5252], ["C", 0.8333, 0.3333, 0.5252], ["C", 0.0, 0.6667, 0.5252], ["C", 0.0, 0.1667, 0.5252], ["Si", 0.1667, 0.5, 0.4842], ["Si", 0.3333, 0.8333, 0.4842], ["Si", 0.1667, 1.0, 0.4842], ["Si", 0.3333, 0.3333, 0.4842], ["Si", 0.5, 0.6667, 0.4842], ["Si", 0.5, 0.1667, 0.4842], ["Si", 0.6667, 0.5, 0.4842], ["Si", 0.8333, 0.8333, 0.4842], ["Si", 0.6667, 1.0, 0.4842], ["Si", 0.8333, 0.3333, 0.4842], ["Si", 0.0, 0.6667, 0.4842], ["Si", 0.0, 0.1667, 0.4842], ["C", 0.1667, 0.6667, 0.4705], ["C", 0.3333, 0.0, 0.4705], ["C", 0.1667, 0.1667, 0.4705], ["C", 0.3333, 0.5, 0.4705], ["C", 0.5, 0.8333, 0.4705], ["C", 0.5, 0.3333, 0.4705], ["C", 0.6667, 0.6667, 0.4705], ["C", 0.8333, 0.0, 0.4705], ["C", 0.6667, 0.1667, 0.4705], ["C", 0.8333, 0.5, 0.4705], ["C", 0.0, 0.8333, 0.4705], ["C", 0.0, 0.3333, 0.4705], ["Si", 0.1667, 0.6667, 0.4297], ["Si", 0.3333, 0.0, 0.4297], ["Si", 0.1667, 0.1667, 0.4297], ["Si", 0.3333, 0.5, 0.4297], ["Si", 0.5, 0.8333, 0.4297], ["Si", 0.5, 0.3333, 0.4297], ["Si", 0.6667, 0.6667, 0.4297], ["Si", 0.8333, 0.0, 0.4297], ["Si", 0.6667, 0.1667, 0.4297], ["Si", 0.8333, 0.5, 0.4297], ["Si", 0.0, 0.8333, 0.4297], ["Si", 0.0, 0.3333, 0.4297], ["C", 1.0, 0.5, 0.4162], ["C", 0.1667, 0.8333, 0.4162], ["C", 0.0, 0.0, 0.4162], ["C", 0.1667, 0.3333, 0.4162], ["C", 0.3333, 0.6667, 0.4162], ["C", 0.3333, 0.1667, 0.4162], ["C", 0.5, 0.5, 0.4162], ["C", 0.6667, 0.8333, 0.4162], ["C", 0.5, 1.0, 0.4162], ["C", 0.6667, 0.3333, 0.4162], ["C", 0.8333, 0.6667, 0.4162], ["C", 0.8333, 0.1667, 0.4162], ["Si", 1.0, 0.5, 0.3752], ["Si", 0.1667, 0.8333, 0.3752], ["Si", 0.0, 0.0, 0.3752], ["Si", 0.1667, 0.3333, 0.3752], ["Si", 0.3333, 0.6667, 0.3752], ["Si", 0.3333, 0.1667, 0.3752], ["Si", 0.5, 0.5, 0.3752], ["Si", 0.6667, 0.8333, 0.3752], ["Si", 0.5, 1.0, 0.3752], ["Si", 0.6667, 0.3333, 0.3752], ["Si", 0.8333, 0.6667, 0.3752], ["Si", 0.8333, 0.1667, 0.3752], ["C", 0.1667, 0.6667, 0.3615], ["C", 0.3333, 0.0, 0.3615], ["C", 0.1667, 0.1667, 0.3615], ["C", 0.3333, 0.5, 0.3615], ["C", 0.5, 0.8333, 0.3615], ["C", 0.5, 0.3333, 0.3615], ["C", 0.6667, 0.6667, 0.3615], ["C", 0.8333, 0.0, 0.3615], ["C", 0.6667, 0.1667, 0.3615], ["C", 0.8333, 0.5, 0.3615], ["C", 0.0, 0.8333, 0.3615], ["C", 0.0, 0.3333, 0.3615], ["H", 0.1667, 0.6667, 0.3384], ["H", 0.3333, 0.0, 0.3384], ["H", 0.1667, 0.1667, 0.3384], ["H", 0.3333, 0.5, 0.3384], ["H", 0.5, 0.8333, 0.3384], ["H", 0.5, 0.3333, 0.3384], ["H", 0.6667, 0.6667, 0.3384], ["H", 0.8333, 0.0, 0.3384], ["H", 0.6667, 0.1667, 0.3384], ["H", 0.8333, 0.5, 0.3384], ["H", 0.0, 0.8333, 0.3384], ["H", 0.0, 0.3333, 0.3384], ["Si", 0.997, 0.4993, 0.999], ["Si", 0.1676, 0.8341, 0.0005], ["Si", 0.9977, 0.9992, 0.0105], ["Si", 0.1564, 0.3268, 1.0], ["Si", 0.3316, 0.6652, 0.9978], ["Si", 0.3292, 0.1634, 0.9994], ["Si", 0.497, 0.4954, 0.0001], ["Si", 0.6684, 0.8274, 0.9995], ["Si", 0.4983, 0.0003, 0.9982], ["Si", 0.6645, 0.3318, 0.9988], ["Si", 0.8338, 0.6679, 0.0008], ["Si", 0.8284, 0.1616, 0.0003], ["C", 0.1657, 0.6656, 0.0128], ["C", 0.333, 0.9997, 0.0135], ["C", 0.1655, 0.1661, 0.0147], ["C", 0.3286, 0.4966, 0.0124], ["C", 0.5004, 0.8323, 0.0118], ["C", 0.4967, 0.3292, 0.0132], ["C", 0.6645, 0.6623, 0.0141], ["C", 0.8299, 0.9968, 0.0148], ["C", 0.6639, 0.165, 0.0132], ["C", 0.8315, 0.4993, 0.0132], ["C", 0.0006, 0.8333, 0.015], ["C", 0.9944, 0.3312, 0.0136], ["Si", 0.1672, 0.6663, 0.0539], ["Si", 0.3344, 0.0002, 0.0541], ["Si", 0.1677, 0.1675, 0.0558], ["Si", 0.3322, 0.5, 0.0537], ["Si", 0.4996, 0.8327, 0.0534], ["Si", 0.4999, 0.3322, 0.054], ["Si", 0.6654, 0.665, 0.0544], ["Si", 0.8317, 0.9994, 0.0558], ["Si", 0.6659, 0.1669, 0.0539], ["Si", 0.8323, 0.499, 0.054], ["Si", 0.0003, 0.8326, 0.056], ["Si", 0.9988, 0.3338, 0.0542], ["C", 0.1667, 0.5, 0.068], ["C", 0.3333, 0.8333, 0.068], ["C", 0.1667, 1.0, 0.068], ["C", 0.3333, 0.3333, 0.068], ["C", 0.5, 0.6667, 0.068], ["C", 0.5, 0.1667, 0.068], ["C", 0.6667, 0.5, 0.068], ["C", 0.8333, 0.8333, 0.068], ["C", 0.6667, 1.0, 0.068], ["C", 0.8333, 0.3333, 0.068], ["C", 0.0, 0.6667, 0.068], ["C", 0.0, 0.1667, 0.068], ["Si", 0.1667, 0.5, 0.109], ["Si", 0.3333, 0.8333, 0.109], ["Si", 0.1667, 1.0, 0.109], ["Si", 0.3333, 0.3333, 0.109], ["Si", 0.5, 0.6667, 0.109], ["Si", 0.5, 0.1667, 0.109], ["Si", 0.6667, 0.5, 0.109], ["Si", 0.8333, 0.8333, 0.109], ["Si", 0.6667, 1.0, 0.109], ["Si", 0.8333, 0.3333, 0.109], ["Si", 0.0, 0.6667, 0.109], ["Si", 0.0, 0.1667, 0.109], ["C", 0.1667, 0.6667, 0.1227], ["C", 0.3333, 0.0, 0.1227], ["C", 0.1667, 0.1667, 0.1227], ["C", 0.3333, 0.5, 0.1227], ["C", 0.5, 0.8333, 0.1227], ["C", 0.5, 0.3333, 0.1227], ["C", 0.6667, 0.6667, 0.1227], ["C", 0.8333, 0.0, 0.1227], ["C", 0.6667, 0.1667, 0.1227], ["C", 0.8333, 0.5, 0.1227], ["C", 0.0, 0.8333, 0.1227], ["C", 0.0, 0.3333, 0.1227], ["Si", 0.1667, 0.6667, 0.1635], ["Si", 0.3333, 0.0, 0.1635], ["Si", 0.1667, 0.1667, 0.1635], ["Si", 0.3333, 0.5, 0.1635], ["Si", 0.5, 0.8333, 0.1635], ["Si", 0.5, 0.3333, 0.1635], ["Si", 0.6667, 0.6667, 0.1635], ["Si", 0.8333, 0.0, 0.1635], ["Si", 0.6667, 0.1667, 0.1635], ["Si", 0.8333, 0.5, 0.1635], ["Si", 0.0, 0.8333, 0.1635], ["Si", 0.0, 0.3333, 0.1635], ["C", 1.0, 0.5, 0.177], ["C", 0.1667, 0.8333, 0.177], ["C", 0.0, 0.0, 0.177], ["C", 0.1667, 0.3333, 0.177], ["C", 0.3333, 0.6667, 0.177], ["C", 0.3333, 0.1667, 0.177], ["C", 0.5, 0.5, 0.177], ["C", 0.6667, 0.8333, 0.177], ["C", 0.5, 1.0, 0.177], ["C", 0.6667, 0.3333, 0.177], ["C", 0.8333, 0.6667, 0.177], ["C", 0.8333, 0.1667, 0.177], ["Si", 1.0, 0.5, 0.218], ["Si", 0.1667, 0.8333, 0.218], ["Si", 0.0, 0.0, 0.218], ["Si", 0.1667, 0.3333, 0.218], ["Si", 0.3333, 0.6667, 0.218], ["Si", 0.3333, 0.1667, 0.218], ["Si", 0.5, 0.5, 0.218], ["Si", 0.6667, 0.8333, 0.218], ["Si", 0.5, 1.0, 0.218], ["Si", 0.6667, 0.3333, 0.218], ["Si", 0.8333, 0.6667, 0.218], ["Si", 0.8333, 0.1667, 0.218], ["C", 0.1667, 0.6667, 0.2317], ["C", 0.3333, 0.0, 0.2317], ["C", 0.1667, 0.1667, 0.2317], ["C", 0.3333, 0.5, 0.2317], ["C", 0.5, 0.8333, 0.2317], ["C", 0.5, 0.3333, 0.2317], ["C", 0.6667, 0.6667, 0.2317], ["C", 0.8333, 0.0, 0.2317], ["C", 0.6667, 0.1667, 0.2317], ["C", 0.8333, 0.5, 0.2317], ["C", 0.0, 0.8333, 0.2317], ["C", 0.0, 0.3333, 0.2317], ["H", 0.1667, 0.6667, 0.2548], ["H", 0.3333, 0.0, 0.2548], ["H", 0.1667, 0.1667, 0.2548], ["H", 0.3333, 0.5, 0.2548], ["H", 0.5, 0.8333, 0.2548], ["H", 0.5, 0.3333, 0.2548], ["H", 0.6667, 0.6667, 0.2548], ["H", 0.8333, 0.0, 0.2548], ["H", 0.6667, 0.1667, 0.2548], ["H", 0.8333, 0.5, 0.2548], ["H", 0.0, 0.8333, 0.2548], ["H", 0.0, 0.3333, 0.2548], ["La", 0.8237, 0.0091, 0.8671], ["La", 0.8948, 0.6963, 0.8584], ["O", 0.1025, 0.6399, 0.7797], ["O", 0.4689, 0.318, 0.7479], ["O", 0.6974, 0.7605, 0.8527], ["O", 0.2513, 0.1098, 0.7882], ["O", 0.6394, 0.3142, 0.6292], ["La", 0.0911, 0.4194, 0.8586], ["O", 0.8582, 0.6949, 0.9664], ["O", 0.8591, 0.2703, 0.7668], ["O", 0.2205, 0.9801, 0.9115], ["O", 0.4931, 0.0038, 0.9626], ["O", 0.3261, 0.6579, 0.737], ["O", 0.0028, 0.4188, 0.696], ["O", 0.9223, 0.9601, 0.7726], ["O", 0.3278, 0.1689, 0.6278], ["O", 0.924, 0.493, 0.8457], ["O", 0.6084, 0.724, 0.7016], ["La", 0.2906, 0.0861, 0.7363], ["La", 0.0587, 0.1823, 0.7989], ["O", 0.3509, 0.7762, 0.9012], ["La", 0.8681, 0.4584, 0.7968], ["La", 0.6121, 0.0726, 0.7796], ["O", 0.9955, 0.4988, 0.9636], ["O", 0.7006, 0.3648, 0.9056], ["La", 0.2235, 0.5505, 0.6613], ["O", 0.3312, 0.6658, 0.962], ["La", 0.4747, 0.5321, 0.8656], ["O", 0.2327, 0.385, 0.7721], ["O", 0.0077, 0.0666, 0.8979], ["O", 0.6827, 0.1329, 0.6859], ["O", 0.8968, 0.2083, 0.8353], ["O", 0.2584, 0.0575, 0.6853], ["La", 0.451, 0.3425, 0.799], ["La", 0.0917, 0.6409, 0.7273], ["O", 0.2327, 0.7602, 0.6877], ["O", 0.6892, 0.0758, 0.8979], ["O", 0.8178, 0.1366, 0.9657], ["La", 0.557, 0.8606, 0.9316], ["La", 0.4183, 0.4938, 0.7324], ["O", 0.3058, 0.157, 0.9644], ["O", 0.9959, 0.9998, 0.6313], ["La", 0.7726, 0.0101, 0.6531], ["O", 0.0188, 0.519, 0.6296], ["La", 0.4883, 0.8635, 0.7122], ["La", 0.6971, 0.5579, 0.9323], ["La", 0.3742, 0.8604, 0.8556], ["O", 0.3034, 0.6085, 0.8413], ["La", 0.8792, 0.1992, 0.7221], ["La", 0.632, 0.6032, 0.66], ["La", 0.2104, 0.0979, 0.8669], ["O", 0.8515, 0.6707, 0.8021], ["La", 0.8448, 0.8455, 0.7279], ["O", 0.4222, 0.9805, 0.7465], ["La", 0.0871, 0.8614, 0.7944], ["O", 0.5441, 0.6398, 0.9105], ["O", 0.158, 0.8412, 0.9657], ["O", 0.6174, 0.4584, 0.8456], ["O", 0.6621, 0.8009, 0.6287], ["O", 0.3703, 0.3202, 0.9004], ["La", 0.8564, 0.2976, 0.9319], ["O", 0.2016, 0.8559, 0.6284], ["La", 0.4524, 0.1581, 0.9273], ["O", 0.0648, 0.8434, 0.7375], ["O", 0.4799, 0.481, 0.6269], ["O", 0.3292, 0.419, 0.6863], ["La", 0.18, 0.2009, 0.6618], ["O", 0.1649, 0.3485, 0.6279], ["O", 0.9327, 0.7215, 0.9075], ["O", 0.5291, 0.8754, 0.8101], ["O", 0.5442, 0.9913, 0.6263], ["O", 0.6647, 0.3331, 0.9633], ["O", 0.2475, 0.3072, 0.8373], ["O", 0.8395, 0.6616, 0.6301], ["O", 0.354, 0.6815, 0.6266], ["O", 0.4973, 0.4908, 0.9649], ["La", 0.3183, 0.6295, 0.7898], ["La", 0.041, 0.959, 0.9391], ["O", 0.6943, 0.9696, 0.7411], ["O", 0.5282, 0.5975, 0.7817], ["O", 0.1552, 0.838, 0.8437], ["La", 0.0486, 0.8157, 0.6637], ["La", 0.4449, 0.0814, 0.6548], ["La", 0.7172, 0.7946, 0.8031], ["O", 0.6921, 0.8285, 0.965], ["O", 0.6263, 0.2651, 0.8048], ["O", 0.9847, 0.9719, 0.8334], ["O", 0.1352, 0.2993, 0.9654], ["La", 0.6707, 0.2763, 0.8595], ["O", 0.856, 0.6196, 0.6896], ["O", 0.0898, 0.4469, 0.9068], ["O", 0.4362, 0.1019, 0.865], ["La", 0.1417, 0.6949, 0.9279], ["La", 0.3021, 0.4439, 0.9335], ["La", 0.8306, 0.4021, 0.6612], ["O", 0.8484, 0.2087, 0.6279], ["O", 0.9422, 0.0381, 0.6948]]}, "definitions": "The barrier for holes is the channel's valence edge less the insulator's, and that for electrons is the insulator's conduction edge less the channel's. By our own rule, the glass's valence edge passes over one filled level for every 20 anions, which in oxides usually puts it 0.2 to 0.7 eV under the highest, and with nitrogen can put it further. Its conduction edge passes over up to as many empty levels that are spread over fewer than ten atoms.", "notes_on_the_results": {"known_limit": "Against 12 measured cases on GaN and SiC, ten of this method's conduction edges were within about 0.8 eV, as often high as low. MgO's was about 3 eV too low, and that of an oxide of Al and Ti 1.5 eV too high. So a change in the barrier for electrons between insulators was no better than predicting none. "}, "run_times": ["r²SCAN and HSE06 on the channel's crystal (8 atoms): 8 s on 16 vCPUs (Intel Xeon).", "melt, quench and vibrations of the glass with PET-MAD, 6 runs (90 atoms): 837 to 2,904 s each on 4 vCPUs (AMD EPYC, Intel Xeon).", "r²SCAN relaxation of the glass in the DFT code, 6 runs (90 atoms): 275 to 450 s each on 16 vCPUs (AMD EPYC, Intel Xeon).", "levels of the glass in the DFT code, once with HSE06 and twice with dielectric-dependent PBE0, 6 runs (90 atoms): 260 to 976 s each on 16 vCPUs (AMD EPYC, Intel Xeon).", "melt and quench of the insulator on the channel with PET-MAD, 10 runs (265 atoms): 684 to 1,823 s each on 16 vCPUs (AMD EPYC, Intel Xeon).", "r²SCAN relaxation of the stack in the DFT code, 10 runs (361 atoms): 187 to 464 s each on 16 vCPUs (AMD EPYC, Intel Xeon)."]}